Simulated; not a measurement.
{"formula": "Th2Ru6C5", "space_group": "P4/mbm", "property": "Mössbauer parameters", "of": {"nucleus": "99Ru"}, "method": {"name": "r²SCAN", "program": "dft", "known_error": "In our tests its isomer shifts missed 11 measured ones by 0.06 mm/s on average, of a range of 1.9."}, "notes": ["The parameters are for atoms at rest. Velocities are for the γ ray of 89.4 keV. The coupling is eQVzz, for the excited level's tabulated quadrupole moment Q of +231 mb (Stone, IAEA, INDC(NDS)-0833, 2021). A site's number counts its element's sites in the structure's order.", "The isomer shift is against Ru metal, from the density at the nucleus by a straight line that is fitted to the measured shifts of 11 sites. Four of those are complex ions, which we calculated in salts of our own choice. We haven't compared this nucleus's calculated couplings with measured ones.", "Spin–orbit coupling is left out, which can move the gradients at and beside Th. In our tests it moved some heavy elements' by next to nothing, and Bi's in Bi₂Se₃ by over half."], "structure": {"cell": {"a": 9.103, "c": 4.179}, "sites": [["Th", "4g", 0.1736, 0.6736, 0], ["Ru", "2a", 0, 0, 0], ["Ru", "2c", 0, 0.5, 0.5], ["Ru", "8j", 0.0714, 0.2115, 0.5], ["C", "2b", 0, 0, 0.5], ["C", "8k", 0.374, 0.874, 0.1712]], "relaxed_in": "r²SCAN", "starting_structure": "a measured one from the Crystallography Open Database"}, "values": {"sites": {"Ru1": {"isomer_shift_mm_per_s": -0.38, "quadrupole_coupling_mm_per_s": -0.42, "Vzz_1e21_V_per_m2": -5.36, "asymmetry": 0, "Vzz_axis": "along c (towards a neighbouring C)"}, "Ru2": {"isomer_shift_mm_per_s": -0.18, "quadrupole_coupling_mm_per_s": 0.37, "Vzz_1e21_V_per_m2": 4.78, "asymmetry": 0.59, "Vzz_axis": "at right angles to c"}, "Ru3": {"isomer_shift_mm_per_s": -0.2, "quadrupole_coupling_mm_per_s": 0.5, "Vzz_1e21_V_per_m2": 6.45, "asymmetry": 0.44, "Vzz_axis": "at right angles to c"}}, "mean_isomer_shift_mm_per_s": -0.23}, "ground_state": {"method": "r²SCAN", "program": "dft", "energy_above_hull_meV_per_atom": 0, "magnetic_order": "none"}, "notes_on_the_results": {"notes": ["By Löwdin's projections, Ru1's d orbitals hold 7.31 electrons, and dxy + dx²−y² − (dxz + dyz)/2 − dz² is +0.53, with z along the axis of Vzz; Ru2's d orbitals hold 7.18 electrons, and dxy + dx²−y² − (dxz + dyz)/2 − dz² is −0.30, with z along the axis of Vzz; Ru3's d orbitals hold 7.16 electrons, and dxy + dx²−y² − (dxz + dyz)/2 − dz² is −0.32, with z along the axis of Vzz. These counts move charge from anions to cations, so they compare only between sites with like neighbours, and to about 0.03 electron. A positive imbalance makes Vzz more positive, but uneven p orbitals, which aren't counted, often outweigh it."]}, "run_times": {"this_property": ["r²SCAN single point with electric field gradients (26 atoms, 300 k-points): 16 s on 16 vCPUs (AMD EPYC).", "r²SCAN single point with electric field gradients (26 atoms, 160 k-points): 41 s on 4 vCPUs (AMD EPYC).", "r²SCAN single point (26 atoms, 252 k-points): 21 s on 16 vCPUs (AMD EPYC).", "Together these used 13 vCPU-minutes."]}}